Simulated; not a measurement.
{"formula": "GaAlO3", "space_group": "Pna2_1", "property": "point defect", "of": {"defect": "Cl on O's site", "site": ["O", "4a", 0.0301, 0.3359, 0.0597]}, "method": {"name": "HSE06 supercell at one k-point, with the atoms held where r²SCAN left them after a search in PBEsol, and corrected for its size", "program": "VASP 6.6.1, with our DFT code for the band gap and the permittivities, and pydefect 0.10.1 for the correction"}, "notes": ["Only the nearest neighbours are listed, so longer bonds may be left out.", "The remaining notes are on the crystal's structure and ground state.", "The gap in r²SCAN is typically 20 to 30% too narrow, by our tests."], "caution": "Some of these results are doubtful; see the notes after them.", "structure": {"cell": {"a": 4.94, "b": 8.513, "c": 9.063}, "sites": [["Ga", "4a", 0.1811, 0.1495, 0], ["Ga", "4a", 0.1848, 0.8421, 0.1862], ["Al", "4a", 0.1787, 0.4659, 0.2016], ["Al", "4a", 0.1888, 0.1576, 0.4093], ["O", "4a", 0.0175, 0.6793, 0.0592], ["O", "4a", 0.0301, 0.3359, 0.0597], ["O", "4a", 0.0372, 0.0126, 0.5605], ["O", "4a", 0.1491, 0.8308, 0.8223], ["O", "4a", 0.1511, 0.5073, 0.7909], ["O", "4a", 0.1685, 0.155, 0.7954]], "relaxed_in": "r²SCAN", "starting_structure": "a calculated one from the Materials Project"}, "values": {"host_band_gap_eV": 5.28, "stable_charges": [1, 0], "further_charges_may_be_stable": true, "transition_levels": [{"charges": "+1/0", "above_valence_band_eV": 5.26, "below_conduction_band_eV": 0.02, "kind": "shallow donor"}]}, "ground_state": {"method": "r²SCAN", "program": "our DFT code", "energy_above_hull_meV_per_atom": 30, "magnetic_order": "none"}, "notes_on_the_results": {"notes": ["Charges from +1 to −1 were calculated, in a supercell of 80 atoms whose images lie 9.8 Å apart. There, at one mean-value k-point, away from Γ, VASP relaxed 13 defect structures with PBEsol, and then, with r²SCAN, the best at each charge that the defect held. A relaxation stops, often at its first step in the second functional, once it is predicted to gain under 4 meV more in the first or 8 meV in the second, and that gain is counted. One that runs out of steps may have up to 50 meV left. The size correction (after Kumagai and Oba) uses a static permittivity of 13.6 to 15.5 by axis. Of three sites it is on the one that is lowest at a charge of +1, by 0.03 and 0.65 eV in PBEsol. Its other charges were started only there, and on another site its levels may differ. Of the six sites that O has, only three were calculated.", "VASP then ran HSE06 on three of the defect's structures and on the perfect cell, with the atoms held. Those are the states that were stable in r²SCAN or might become so, and the hybrid hasn't tested any other charge. The valence-band top is the perfect cell's highest level, moved by r²SCAN's step from its k-point to the true top, and the gap of 5.3 eV is HSE06's by our DFT code.", "As the Fermi level rises through the gap, the defect's charge goes from +1 to 0. (+1/0) is shallow: no deeper state of its electron was found, and a hydrogen-like model with a calculated band mass of 0.35 free-electron masses binds it by roughly 0.023 eV. No negative state was found to be stable in the gap (but no starting structure put a second electron into the first one's distortion).", "Counting from the valence-band top, the study from r²SCAN's energies, in the same gap, has (+1/0) at 5.17 eV. That study's energy at a charge of 0 isn't plain r²SCAN's, whose self-interaction tends to spread a carrier. The trapped electron's energy is taken from its orbital, as calculated in the same structure without that carrier. Not all of that study's levels are settled.", "At a charge of +1, it has 1 Ga at 2.10 Å and 1 Al at 2.21 Å, where O had 2 Ga at 1.82 Å and 1 Al at 1.85 Å (of which 1 Ga is now 2.82 Å away), and one Ga atom has moved 1.2 Å away from the defect's site.", "At a charge of −1 the extra electrons spread widely from each of the search's usual starting structures that settled in PBEsol, whose conduction band lies too low. So four distorted starting structures were relaxed again at a k-point where that band lies 0.74 eV higher. The lowest structure that kept those electrons localised was relaxed in r²SCAN at the usual k-point, and kept them there too.", "A shallow level's depth isn't the hybrid's own, since the model takes its mass and permittivity from the study in r²SCAN. HSE06 often makes so wide a gap too narrow, by a few tenths of an eV or, in the widest, by over 2 eV, so levels may lie further from one edge or both than is given, and one just inside the true gap may be missed.", "Another form of this crystal is 3 meV per atom lower, so this one may be unstable to a distortion that this supercell can't hold."], "on_the_method": {"known_error": "Twenty donors' levels were 0.13 eV from measured ones on average, but the eight deeper than 0.1 eV were 0.3 off and the worst 1.2."}}, "run_times": {"this_property": ["Our DFT code, r²SCAN single point (40 atoms, 24 k-points): 20 s on 4 vCPUs (AMD EPYC).", "Our DFT code, HSE06 single point with band energies (40 atoms, 16 k-points, bands at 1 k-point): 2.2 min on 16 vCPUs (AMD EPYC).", "Our DFT code, r²SCAN single point with band energies (40 atoms, 54 k-points, bands at 4 k-points): 14 s on 16 vCPUs (AMD EPYC).", "Our DFT code, r²SCAN DFPT Γ-point phonons, permittivity and Born charges with their ground state (40 atoms, 24 k-points, further k-points of its own for the field's response): 2.5 min on 16 vCPUs (AMD EPYC).", "pydefect, finite-size charge corrections, 18 runs: 2 to 3 s each on 4 vCPUs, summing to 44 s.", "Its runs, timed or not, include those on the perfect crystal, and the semilocal search for the defect's structures."]}}